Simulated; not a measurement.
{"formula": "TaWZn4", "space_group": "F-43m", "property": "plasma frequency and Fermi velocity", "method": {"name": "r²SCAN", "program": "The DFT code and BoltzTraP2 26.3.1", "known_error": "In our tests on 28 metals, its plasma frequencies missed the measured ones by 13% in the median and were mostly too high, most of all in the magnets Fe and FeSn, at 1.7 and 2.6 times the measured."}, "notes": ["BoltzTraP2 interpolated the bands from 104 irreducible k-points. The sums over the Fermi surface are at 300 K, without spin–orbit coupling. The plasma frequency is Drude's, unscreened. All electrons are taken to have one mean free path λ, which isn't calculated. Correlations that make electrons heavier are left out."], "structure": {"cell": {"a": 6.955}, "sites": [["Ta", "4a", 0, 0, 0], ["W", "4c", 0.25, 0.25, 0.25], ["Zn", "16e", 0.6246, 0.6246, 0.6246]], "relaxed_in": "r²SCAN", "starting_structure": "a calculated one from the Alexandria database"}, "values": {"plasma_frequency_eV": 3.55, "rms_fermi_velocity_1e5_m_per_s": 4.52, "resistivity_times_mean_free_path_1e-16_ohm_m2": 19.0}, "ground_state": {"method": "r²SCAN", "program": "dft", "energy_above_hull_meV_per_atom": 14, "magnetic_order": "none"}, "notes_on_the_results": {"notes": ["On their own k-mesh, these sums have 0.33 states per eV and atom at the Fermi level."]}, "run_times": {"this_property": ["r²SCAN single point with band energies, 3 runs (6 atoms, 8×8×8 k-mesh): from 7 s (bands at 45 k-points) to 19 s (bands at 320 k-points) on 4 vCPUs (AMD EPYC), summing to 38 s.", "BoltzTraP2, band interpolation and Boltzmann transport, 2 runs (6 atoms, 2 bands): 5 s (45 irreducible k-points) and 6 s (104 irreducible k-points) on 4 vCPUs (AMD EPYC).", "Together these used 3.3 vCPU-minutes."]}}